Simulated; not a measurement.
{"formula": "ZrPdZn2", "space_group": "Pmmn", "property": "orbital make-up of the electronic states", "method": {"name": "r²SCAN, with Löwdin's projections of the states", "program": "our DFT code", "known_error": "In our tests on 61 crystals, our DFT code and VASP agreed within 0.05 eV on a centre and 1 point on a share nine times in ten, but another choice of orbitals often changes a share by 10 to 60% of itself, and typically moves a centre by 0.1 eV, or by 0.3 for an early metal's d and 0.7 for a metal's p."}, "notes": ["Our DFT code projects the states on free atoms' orbitals, made orthogonal by Löwdin's method, and our own script averages over energy, so counts and shares are approximate.", "A shell's centre is the mean energy of the middle 80% of its filled states, over all its element's atoms, and its marks are the means around their 10% and 90% points. Its count includes its share of the bonds, so a formally empty shell has one too.", "In our tests against measurement (in arXiv:1505.05245 and arXiv:2007.11150), r²SCAN put the d states of Zn and Cd 1.6 to 3.2 eV too high.", "Energies are from the Fermi level, and states are counted down to −12 eV, or −17 for Zr 4d and Zn 3d. A shell may have gaps between its marks, so its centre is a mean and needn't be a level. Weight in a distant band can pull a mark far out, and the centre too.", "Densities of states are of both spins, and are converged to about 5%, except beside narrow peaks and in dips. Those at the Fermi level are averaged over about 0.1 eV, so beside a steep edge they take in its tail.", "The rest of the states lies in shells that aren't named, such as most elements' outer s, or in no orbital, as between the atoms. Most metals' empty p shells aren't projected on, so their neighbours' counts and shares take in part of that weight."], "values": {"filled_shells": {"Zr 4d": {"electrons_per_atom": 3.7, "centre_eV": -2.54, "lower_mark_eV": -6.2, "upper_mark_eV": -0.6}, "Pd 4d": {"electrons_per_atom": 9.3, "centre_eV": -3.72, "lower_mark_eV": -5.2, "upper_mark_eV": -2.4}, "Zn 3d": {"electrons_per_atom": 9.9, "centre_eV": -7.81, "lower_mark_eV": -8.1, "upper_mark_eV": -7.4}}, "states_at_the_fermi_level_per_eV_per_atom": 0.27, "mean_states_per_eV_per_atom_in_ranges_from_the_fermi_level": {"−1.5 to 0 eV": 0.41, "−0.3 to 0 eV": 0.25, "0 to 0.3 eV": 0.32, "0 to 1.5 eV": 0.66}, "shares_at_the_fermi_level_percent": {"Zr 4d": 58, "Pd 4d": 19, "Zn 3d": 1, "the rest": 22}, "states_at_the_fermi_level_per_eV_per_atom_of_its_element": {"Zr 4d": 0.63, "Pd 4d": 0.2, "Zn 3d": 0.007}}, "structure": {"origin_choice": 2, "cell": {"a": 4.527, "b": 6.186, "c": 4.542}, "sites": [["Zr", "2a", 0.25, 0.25, 0.1716], ["Pd", "2b", 0.25, 0.75, 0.1942], ["Zn", "4e", 0.25, 0.5088, 0.6758]], "relaxed_in": "r²SCAN", "starting_structure": "a calculated one from the Alexandria database"}, "ground_state": {"method": "r²SCAN", "program": "our DFT code", "energy_above_hull_meV_per_atom": 40, "magnetic_order": "none"}, "notes_on_the_results": {"notes": ["Within 1.5 eV of the Fermi level the density of states, per eV and atom and averaged over about 0.1 eV, is highest (0.97) at +1.20 eV. Within 1.5 eV of the Fermi level it is lowest (0.22) at −0.35 eV."]}, "run_times": {"this_property": ["Our DFT code, r²SCAN single point with density of states (8 atoms, 384 k-points, 2,475-point k-mesh for the density of states): 20 s on 16 vCPUs (AMD EPYC)."]}}